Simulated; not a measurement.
{"fragment": "Ti(cyclo[CCHCHCHCH])", "formula": "TiC5H4", "face": "Al₃Ti(110)", "about": "Part of a network of reactions for the thermal atomic layer deposition of Al3Ti on itself. The slab was cut from the crystal at rev-vdW-DF2's lattice (a = 3.833, c = 8.610 Å), and is 8.1 Å thick, with its lowest 57% of atoms held and Al outermost. In rev-vdW-DF2 it had the lowest surface energy of 23 endings of 9 low-index faces that aren't polar, each in its smallest cell, at chemical potentials midway between those of the film's equilibria with its two neighbouring solids. In rev-vdW-DF2's tests of this slab with Cl, CO and an adatom, a finer k-mesh than the energies' moved an energy of adsorption by up to 0.03 eV (1.9%), a wider cell (where the site was the same) by 0.007 eV (0.5%), and more held layers by 0.07 eV (4.5%), where the percentages are of those energies' mean size.", "method": "Plane-wave PAW DFT. rev-vdW-DF2 made the structures and vibrations, from starts that learned potentials proposed, and r²SCAN+rVV10, optB88-vdW and RPBE are single points on those structures. optB88-vdW is close kin to rev-vdW-DF2, so their agreement shows little, and RPBE has no dispersion, so it binds large fragments too weakly. A star marks what is adsorbed. Each fragment is alone in its cell on a clean face, where a film that grows is crowded and rough. Energies are electronic, with no zero-point energy unless they say so. The slab is Al66Ti18, with its lowest 48 atoms held, in a cell of 1.40 nm² by 25 Å, with a dipole correction. Its k-mesh is 2×2 shifted for structures and 3×3 shifted for energies, which are extrapolated from a Gaussian smearing of 0.2 eV. Each energy had a search for lower electronic states. rev-vdW-DF2's also tested for a magnet, and the other methods have spin only where it found one. Free molecules and solids were relaxed in rev-vdW-DF2 too, in cells and meshes of their own, and each method has one cutoff for them and the slab. Atoms count as bonded within 1.22 times the sum of their covalent radii plus 0.1 Å, and hollows of different stacking aren't told apart. Wavenumbers are with the slab held still, so by the reduced mass the stretch of a bond to one of its atoms is too low, by up to about half where that atom is much the lighter.", "search": "The learned potential PET-MAD relaxed 112 starts, which were made by docking it at random sites. It then tried 96 changes to the lowest. Another learned potential relaxed 144 more starts. DFT relaxed 5 of the proposed structures.", "known_errors": ["Against 9 binding energies of H, O and small molecules on Ru, Rh and Ir, derived from measurements, the mean absolute error was 0.33 eV (29% of the mean size) in rev-vdW-DF2, 0.49 (43%) in r²SCAN+rVV10, 0.33 (29%) in optB88-vdW and 0.29 (25%) in RPBE. In rev-vdW-DF2, all of them were too strong. RPBE's error is mostly that of NH₃ and two alkanes, which it binds too weakly or not at all. In rev-vdW-DF2, 7 differences between them of over 0.2 eV (0.61 on average) were 25% off, and 100% had the right sign. So rev-vdW-DF2 missed our pass mark (0.2 eV and 25%, with differences under 50% off and 85% right in sign). Trends between faces are barely tested. No measured case had a halogen, a precursor or a large ligand, or was on Mo or a compound.", "In all 26 whole reactions that were checked against tabulated enthalpies (of metal halides, carbonyls and RuO₄), all four methods put the way from the gaseous precursor to the film too far uphill, by a mean 1.6 to 1.9 eV a molecule (47% to 57% of the mean size). Their spread doesn't show this error, and how it's shared among the steps is unknown.", "A random 75 early fragments were searched again, about three times as hard and from another seed. In rev-vdW-DF2 that found a state over 0.1 eV lower (3% of a mean formation energy) in 6 of them, by at most 0.8 eV. The larger ones among them had had about 50 to 65 starts on PET-MAD, where later ones have 112."], "first_starts_that_became_something_else_on_PET-MAD": {"TiH(cyclo[CCCHCHCH])*": 2}, "formation_energy_eV": {"reaction": "Ti(solid) + 5 CH4(g) → Ti(cyclo[CCHCHCHCH])* + 8 H2(g)", "rev-vdW-DF2": 4.76, "r²SCAN+rVV10": 5.23, "optB88-vdW": 4.7, "RPBE": 5.9, "range": "1.20 eV, 23% of their mean size (0.53 eV without RPBE)", "signs": "agree"}, "in_rev-vdW-DF2": {"bonded": "Ti to 4 Al and 1 Ti; C to 1 Al", "bonds_to_the_slab_Å": {"Ti1–Ti(s)": [2.58], "Ti1–Al(s)": [2.76, 2.78, 2.83, 2.95], "C2–Al(s)": [2.0]}, "own_bonds_Å": {"Ti1–C2": 2.26, "Ti1–C3": 2.31, "C2–C3": 1.45, "Ti1–C5": 2.39, "C3–C5": 1.43, "Ti1–C7": 2.41, "C5–C7": 1.42, "Ti1–C9": 2.33, "C2–C9": 1.44, "C7–C9": 1.42}, "bader_charge_e": -0.28, "bader_charges_e": {"Ti1": 1.0, "C2": -0.76, "C3": -0.21, "C5": -0.16, "C7": -0.14, "C9": -0.17}, "work_function_eV": {"clean": 4.3, "with_it": 4.18}, "d_band_centre_of_the_bonded_atoms_when_clean_eV": 1.23, "moment_of_the_cell_μB": 1.0, "largest_move_of_a_slab_atom_Å": 0.29, "poses_and_their_eV_above_it_on_the_structures_mesh": [["Ti to 4 Al and 1 Ti; C to 1 Al", 0.0], ["Ti to 5 Al; C to 1 Al", 0.09], ["Ti to 5 Al and 1 Ti; C to 2 Al; C to 1 Al", 0.3]], "structure_Å": "Ti1 0.00 0.00 1.18; C2 -1.27 -1.62 2.12; C3 0.04 -1.72 2.72; H4 0.70 -2.58 2.66; C5 0.29 -0.54 3.49; H6 1.20 -0.32 4.05; C7 -0.86 0.28 3.41; H8 -0.98 1.25 3.89; C9 -1.81 -0.37 2.59; H10 -2.79 0.03 2.32; Ti(s) -0.20 -0.06 -1.40; Al(s) -1.64 -2.28 0.27; Al(s) 1.19 2.25 0.10; Al(s) 1.18 -2.20 -0.04; Al(s) -1.53 2.11 0.08"}, "run_times": ["a search for a fragment's poses with the learned potential PET-MAD (94 atoms): 561 s on 16 vCPUs (AMD EPYC).", "relaxations with a learned potential, and not DFT (94 atoms): 22 s on one shared H100.", "rev-vdW-DF2 relaxation of a slab, 6 runs (84 to 94 atoms): 22 to 484 s each on 16 vCPUs (AMD EPYC, Intel Xeon).", "rev-vdW-DF2 single point on a slab, with a search for lower electronic states, 4 runs (84 to 94 atoms): 16 to 322 s each on 16 vCPUs (AMD EPYC, Intel Xeon).", "r²SCAN+rVV10 single point on a slab, with a search for lower electronic states, 2 runs (84 to 94 atoms): 87 to 2,269 s each on 16 vCPUs (AMD EPYC, Intel Xeon).", "optB88-vdW single point on a slab, with a search for lower electronic states, 2 runs (84 to 94 atoms): 23 to 344 s each on 16 vCPUs (AMD EPYC, Intel Xeon).", "RPBE single point on a slab, with a search for lower electronic states, 2 runs (84 to 94 atoms): 21 to 200 s each on 16 vCPUs (AMD EPYC, Intel Xeon).", "rev-vdW-DF2 force constants of an adsorbate by finite differences in the DFT code, 2 runs (94 atoms): 659 to 868 s each on 16 vCPUs (AMD EPYC, Intel Xeon)."]}